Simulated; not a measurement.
{"formula": "W2(PO4)3", "space_group": "R-3", "property": "band gap", "method": {"name": "HSE06, without phonons or spin–orbit coupling", "program": "dft", "known_error": "In our one test on a magnet of a 4d or 5d metal HSE06's gap was about 2 eV wider than the measured one, and in 44 magnetic insulators of 3d metals it missed by 0.7 eV on average."}, "notes": ["Those differ slightly, which adds to the error of any difference between the runs, and can by itself fail a check.", "HSE06's band edges were sought on its k-mesh, at points where the ground state's bands lie at or near their edges, and where its own levels pointed to a narrower gap. So a place that symmetry doesn't fix is usually taken from those bands, and is only rough.", "Spin–orbit coupling, which is left out, may change this gap.", "An atomic sphere holds only a third to three quarters of a 4d or 5d ion's spin.", "Coordinates of k are in the reciprocal axes of the conventional cell.", "The remaining notes are on the crystal's structure and ground state.", "The gap in r²SCAN+U may be too narrow, but a U on Mo or W can also open a gap in a crystal that is really a metal.", "The magnetic orders were compared without spin–orbit coupling, which is strong on W, and can change which is lowest.", "r²SCAN+U can choose the wrong magnetic order, or give one to a crystal that really has none."], "caution": "Some of these results are doubtful; see the notes after them.", "values": {"band_gap_eV": 1.39, "gap_type": "direct", "valence_top_at": "near k = (0.26, 0.35, 0.95)", "conduction_bottom_at": "near k = (0.26, 0.35, 0.95)", "least_direct_gap_eV": 1.39, "band_gap_with_spin_orbit_eV": null, "sizes_of_the_largest_moments_within_atomic_spheres_μB": {"W": 0.95}}, "structure": {"cell": {"a": 8.573, "c": 22.267}, "sites": [["W", "6c", 0, 0, 0.1421], ["W", "6c", 0, 0, 0.3549], ["P", "18f", 0.0019, 0.2835, 0.7504], ["O", "18f", -0.0028, 0.8131, 0.9082], ["O", "18f", 0.0085, 0.8137, 0.1901], ["O", "18f", 0.07, 0.2216, 0.4059], ["O", "18f", 0.0682, 0.212, 0.7]], "relaxed_in": "r²SCAN+U (U = 3 eV on W)", "starting_structure": "a calculated one from the Materials Project"}, "ground_state": {"method": "r²SCAN+U", "program": "dft", "energy_above_hull_meV_per_atom": 6, "band_gap_eV": 1.6, "band_gap_with_spin_orbit_eV": 1.39, "magnetic_order": "antiferromagnetic"}, "notes_on_the_results": {"notes": ["HSE06 can hold up moments and open a false gap in a compound of a 4d or 5d metal that is really a metal, as many ruthenates and molybdates are.", "HSE06 with spin–orbit coupling isn't set up here for magnets. The change that the coupling makes in r²SCAN+U would leave a gap of 1.18 eV, but what it does to this partly filled shell there needn't hold in HSE06."]}, "run_times": {"this_property": ["HSE06 single point with band energies (34 atoms, 16 k-points, bands at 4 k-points, spin-polarised): 2.7 min on 16 vCPUs (AMD EPYC).", "PBEsol+U single point, 2 runs (34 atoms, 9 k-points, spin-polarised): 13 to 36 s each on 4 vCPUs.", "PBEsol+U search for the lowest filling of the orbitals (34 atoms, 9 k-points, spin-polarised, light settings): 1.9 min on 4 vCPUs (Intel Xeon 6975P-C).", "HSE06 single point with band energies (34 atoms, 16 k-points, bands at 4 k-points, spin-polarised): 5.2 min on 16 vCPUs (AMD EPYC).", "Together these used 2.3 vCPU-hours."]}}